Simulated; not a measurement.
{"title": "H₂(g) + Cl* → H* + HCl(g), at a surface C atom at a step's edge on otherwise H-covered 4H-SiC(0001) with bilayer steps", "sort": "exchange with a surface group", "process": "epitaxy on 4H-SiC from the vapour, or its doping, pretreatment or contamination", "equation": "H₂(g) + Cl* → H* + HCl(g)", "surface": "H-covered 4H-SiC(0001) with bilayer steps: the face that ends in Si, with a strip of the top bilayer, four zigzag chains wide, that runs along ⟨11-20⟩ and repeats every eight. The slab is two atomic layers thinner between the strips. The site is at the edge that ends in atoms with one dangling bond each. At the other edge, a top atom of Si is bonded to the lower terrace, and one of C bears two H. The terraces are far narrower than an off-axis wafer's, and only one of the polytype's two sorts of bilayer is on top. Each dangling bond bears H, except at the reacting site. The site is two neighbouring atoms of a step's edge (C and C), of which the first bears Cl and the second H. The step takes place at the first of those two atoms. In the equation, * marks a group on the surface.", "molecules": ["hydrogen"], "series": [{"series": "exchange with a surface group, as the face changes (reaction: H₂(g) + Cl* → H* + HCl(g); crystal: 4H-SiC; cover of the other sites: H; other atom's group: H)", "what_changes": "the face", "here": "(0001) with bilayer steps, at a surface C atom at a step's edge"}], "method": {"slab": "The slab has 6 atomic layers, and was built at the bulk's r²SCAN+rVV10 lattice constants. Its lowest two layers are held, as is the underside's ending of H. The top's reconstruction and cover were chosen, and weren't tested against others. For this record DFT relaxed all but the 96 held atoms of the slab's 224 (Si₈₀C₈₀H₆₃Cl), in a periodic cell of 12.30 by 21.30 Å at 90° (2.62 nm²) that is 25 Å high.", "dft": "Plane-wave PAW DFT in our DFT code, with a cutoff of 510 eV (around which the plane waves fade out), the single k-point (0.25, 0.25), Gaussian smearing of 0.02 eV and a dipole correction. Each gas is one molecule in a box, at the same cutoff. Structures were converged on r²SCAN+rVV10's own forces, to 0.03 eV/Å unless a doubt says otherwise, by our optimiser, in which a learned potential only chooses the next point. Each energy is then a single point with a search for lower electronic states, magnetic ones included. The values in HSE06-D3(BJ), rev-vdW-DF2 and RPBE are such single points on r²SCAN+rVV10's structures, and not those methods' own minima or saddles. RPBE has no dispersion term, so can put a state that dispersion binds, as it does a large adsorbed molecule, far too high.", "search": "Paths were searched with the potential PET-MAD (PET-MAD-S 1.6, learned from r²SCAN without spin), with D3(BJ) added. From 1 choice of reacting atoms it relaxed 96 poses with the bonds half made, tried to climb from 2 of them to saddles, and drove the bonds from 10 other starts, and found 4 paths, repeats included. 2 of the lowest paths were then tried in DFT. The record gives one that runs downhill from the gas if there is one, and otherwise the lowest, preferring those without side reactions. Each saddle has a negative curvature in DFT, and was followed down on both sides. A lower path, or another reaction altogether, may exist. Any barrier between the gas and the path's start wasn't searched for in DFT.", "clusters": "A value “on a cluster” is the slab's in HSE06-D3(BJ), plus the named method's less HSE06-D3(BJ)'s on C5H21ClSi7, which is cut from each structure around the reacting atoms, with H on its 14 cut bonds. A gas is its own cluster. Those runs are our DFT code's, all-electron and scalar-relativistic, with the functionals in x2c-TZVPPall with added diffuse functions, and with no counterpoise correction. Whatever the cluster leaves out, such as most of a molecule's binding by dispersion, stays the hybrid's. As a test of the cut, the change from r²SCAN+rVV10 to HSE06-D3(BJ) in the barrier differs by 0.03 eV between cluster and slab, or 1% of that value.", "zero_point_terms": "They are harmonic, from the vibrations of 9 atoms at and around the reacting bonds, with all the others held. Each is for r²SCAN+rVV10's own states, and needn't suit a method whose value is between others. ", "warnings": "The optimiser's points go through the program's interface for dynamics, which can warn of a trajectory's energy whenever the search jumps to an unrelated structure. A real change of electronic state at a given structure shows against its single point, and is then listed as a doubt."}, "known_errors": ["This sort of step hasn't been checked against measurements. Where 17 of our saddles' energies from the gas were set against experiments, mostly for small molecules on silicon and metals, r²SCAN+rVV10 was off by 0.38 eV on average (70% of their mean size), and too low in 16. On the same structures the error was 0.30 eV (55%) in rev-vdW-DF2, 0.28 eV (51%) in RPBE.", "In 94 random steps of this kind, a second search with two to four times the tries found a path more than 0.1 eV lower, or one with no barrier, in 6, where barriers averaged 1.0 eV. Six slower ones hadn't ended, and neither search can find a mechanism that wasn't among its routes.", "On our structures, mostly of non-metals, VASP's single points repeated 133 of r²SCAN+rVV10's barriers to 0.008 eV on average (1% of their mean size), and 159 reaction energies to 0.012 eV (1%). A finer k-mesh moved such values by under 0.01 eV on average (under 1%), and by 0.17 eV at most.", "Energies are electronic ones, extrapolated to no smearing, with no zero-point, thermal or entropy terms and no spin–orbit coupling. They hold for this slab and coverage, and the slab's size wasn't varied for this case."], "doubts": ["Some of these results are doubtful; see the notes after them."], "reacting_bonds": {"site_and_mechanism": "the two bonds swap partners", "bonds_to_form": ["H225–C30", "H226–Cl224"], "bonds_to_break": ["H225–H226", "C30–Cl224"]}, "outcome": "Two saddles were found on the path.", "values": [{"quantity": "barrier", "definition": "The energy of saddle 2 less that of the path's start. It's the path's largest rise from a minimum to a later saddle.", "eV": {"r²SCAN+rVV10": 2.53, "HSE06-D3(BJ)": 2.76, "rev-vdW-DF2": 2.43, "RPBE": 2.39, "ωB97M-V on a cluster": 3.05}, "agreement": "The slab's 3 methods with dispersion span 0.33 eV, or 13% of r²SCAN+rVV10's value.", "zero_point_term_to_add_eV": {"r²SCAN+rVV10": 0.01}}, {"quantity": "saddle's energy from the gas", "definition": "The energy of saddle 2 less that of the reactants apart. It's negative where the saddle lies below the gas's level.", "eV": {"r²SCAN+rVV10": 2.48, "HSE06-D3(BJ)": 2.68, "rev-vdW-DF2": 2.36, "RPBE": 2.4, "ωB97M-V on a cluster": 2.98}, "agreement": "The slab's 3 methods with dispersion agree on the sign, and span 0.32 eV, or 13% of r²SCAN+rVV10's value. RPBE, without dispersion, has the same sign as r²SCAN+rVV10.", "zero_point_term_to_add_eV": {"r²SCAN+rVV10": 0.05}}, {"quantity": "reverse barrier", "definition": "The energy of saddle 2 less that of the path's end. It's the largest such rise on the way back from the path's end.", "eV": {"r²SCAN+rVV10": 3.88, "HSE06-D3(BJ)": 4.11, "rev-vdW-DF2": 3.62, "RPBE": 3.85, "ωB97M-V on a cluster": 4.38}, "agreement": "The slab's 3 methods with dispersion span 0.49 eV, or 13% of r²SCAN+rVV10's value.", "zero_point_term_to_add_eV": {"r²SCAN+rVV10": -0.14}}, {"quantity": "adsorption energy", "definition": "The energy of the path's start less that of the reactants apart. It's negative where the gas binds, before it reacts. Only places near the reacting sites were searched.", "eV": {"r²SCAN+rVV10": -0.05, "HSE06-D3(BJ)": -0.08, "rev-vdW-DF2": -0.06, "RPBE": 0.01, "ωB97M-V on a cluster": -0.07}, "agreement": "The slab's 3 methods with dispersion agree on the sign, and span 0.03 eV.", "zero_point_term_to_add_eV": {"r²SCAN+rVV10": 0.05}}, {"quantity": "reaction energy", "definition": "The energy of the products apart less that of the reactants apart. It's negative where the step releases energy. The surface after was relaxed from this path's end, and may not be in its lowest form.", "eV": {"r²SCAN+rVV10": -1.2, "HSE06-D3(BJ)": -1.2, "rev-vdW-DF2": -1.06, "RPBE": -1.49, "ωB97M-V on a cluster": -1.19}, "agreement": "The slab's 3 methods with dispersion agree on the sign, and span 0.14 eV, or 12% of r²SCAN+rVV10's value. RPBE, without dispersion, has the same sign as r²SCAN+rVV10.", "zero_point_term_to_add_eV": {"r²SCAN+rVV10": 0.16}}, {"quantity": "reaction energy before anything leaves", "definition": "The energy of the path's end less that of the reactants apart.", "eV": {"r²SCAN+rVV10": -1.4, "HSE06-D3(BJ)": -1.43, "rev-vdW-DF2": -1.25, "RPBE": -1.45, "ωB97M-V on a cluster": -1.39}, "agreement": "The slab's 3 methods with dispersion agree on the sign, and span 0.18 eV, or 13% of r²SCAN+rVV10's value. RPBE, without dispersion, has the same sign as r²SCAN+rVV10.", "zero_point_term_to_add_eV": {"r²SCAN+rVV10": 0.19}}, {"quantity": "desorption energy of what leaves", "definition": "The energy of the products apart less that of the path's end. It includes the surface's relaxation afterwards, and no barrier to it was searched for.", "eV": {"r²SCAN+rVV10": 0.2, "HSE06-D3(BJ)": 0.23, "rev-vdW-DF2": 0.19, "RPBE": -0.04, "ωB97M-V on a cluster": 0.21}, "agreement": "The slab's 3 methods with dispersion agree on the sign, and span 0.04 eV, or 20% of r²SCAN+rVV10's value. RPBE, without dispersion, has the opposite sign to r²SCAN+rVV10.", "zero_point_term_to_add_eV": {"r²SCAN+rVV10": -0.03}}], "rate_constants": {"about": "log₁₀ of rates in s⁻¹ over one saddle at one site, by harmonic transition-state theory. Each takes its method's energies, and r²SCAN+rVV10's quantum vibrations of the atoms that the zero-point terms cover, with those under 50 cm⁻¹ raised to that. The spread is that of the methods with dispersion. It isn't the whole error, since tunnelling, other paths, anharmonic motion and the other atoms' entropy are left out. None is given where a barrier is too low for the theory, or from a molecule that the method binds by under 3kT. They haven't been checked against measurements, and aren't rates of growth or etching.", "tables": [{"of": "From the gas over saddle 2. It's for a free site and an ideal gas at 1 Torr, and holds while adsorbed molecules mostly desorb again. None is given where they would mostly fill the site. ", "rates": [{"celsius": 1100, "log10_per_second": {"r²SCAN+rVV10": -4.2, "HSE06-D3(BJ)": -4.9, "rev-vdW-DF2": -3.7, "RPBE": -3.9, "ωB97M-V on a cluster": -6.0}, "spread_in_decades": 2.3}, {"celsius": 1350, "log10_per_second": {"r²SCAN+rVV10": -2.7, "HSE06-D3(BJ)": -3.3, "rev-vdW-DF2": -2.3, "RPBE": -2.4, "ωB97M-V on a cluster": -4.2}, "spread_in_decades": 1.9}, {"celsius": 1600, "log10_per_second": {"r²SCAN+rVV10": -1.6, "HSE06-D3(BJ)": -2.1, "rev-vdW-DF2": -1.3, "RPBE": -1.4, "ωB97M-V on a cluster": -2.9}, "spread_in_decades": 1.6}]}]}, "states": {"about": "All of these are r²SCAN+rVV10's, unless a key names another method. An atom's number is its place in the cell, and a bonded neighbour is any atom within about 1.3 times the sum of the covalent radii, which at a saddle can be a mere contact. Energies count from the surface before the step, with any arriving gas far away. An imaginary wavenumber is from DFT's curvature along a direction that the optimiser's model gave, so its size is a lower limit. Stiff vibrations are the harmonic ones above 1300 cm⁻¹, of the atoms around the reacting bonds alone. Bader's charges are left out where their basins were doubtful, and on a slab with covalent bonds between like atoms, where their signs can mislead. Löwdin's are on another scale, and are too positive by the electrons that their orbitals miss, as their mean shows. A slab's gap and edges are those of the whole thin slab at its k-points, surface states and underside included, so they aren't the material's own. Those points omit Γ, so they can overstate even the slab's gap, and serve only to compare states. Where a molecule has no bound empty level, its LUMO is a state of its box. The dipole is the whole cell's, and is positive where its positive end is on top.", "in_order": [{"state": "the surface before the step", "is": "a minimum", "lengths_Å": {"C30–Cl224": 1.84}, "stiff_vibrations_per_cm": [2196, 2203], "bonded_neighbours_Å": {"C30": "Cl224 1.84, Si15 1.88, Si14 1.88, Si46 1.91", "Cl224": "C30 1.84"}, "loewdin_charges_e": {"C30": -0.71, "Cl224": -0.04, "mean of all atoms": 0.04}, "gap_eV": {"r²SCAN+rVV10": 3.34, "HSE06-D3(BJ)": 3.97}, "band_edges_from_the_vacuum_eV": {"r²SCAN+rVV10": {"highest_filled": -6.0, "lowest_empty": -2.66}, "HSE06-D3(BJ)": {"highest_filled": -6.39, "lowest_empty": -2.42}}, "dipole_e_Å": -2.46}, {"state": "the arriving gas", "is": "a molecule of H₂", "lengths_Å": {"H225–H226": 0.74}, "stiff_vibrations_per_cm": [4431], "bonded_neighbours_Å": {"H225": "H226 0.74", "H226": "H225 0.74"}, "loewdin_charges_e": {"H225": 0.04, "H226": 0.04, "mean of all atoms": 0.04}, "homo_lumo_gap_eV": {"r²SCAN+rVV10": 10.91, "HSE06-D3(BJ)": 11.48}}, {"state": "the path's start", "is": "a minimum", "energy_eV": -0.05, "lengths_Å": {"H225–C30": 5.19, "H226–Cl224": 3.38, "H225–H226": 0.74, "C30–Cl224": 1.84}, "stiff_vibrations_per_cm": [2196, 2203, 4398], "bonded_neighbours_Å": {"C30": "Cl224 1.84, Si14 1.88, Si15 1.88, Si46 1.91", "Cl224": "C30 1.84", "H225": "H226 0.74", "H226": "H225 0.74"}, "loewdin_charges_e": {"C30": -0.71, "Cl224": -0.04, "H225": 0.04, "H226": 0.03, "mean of all atoms": 0.04}, "gap_eV": {"r²SCAN+rVV10": 3.34, "HSE06-D3(BJ)": 3.97}, "dipole_e_Å": -2.46}, {"state": "saddle 1", "is": "a saddle", "energy_eV": 1.94, "lengths_Å": {"H225–C30": 4.84, "H226–Cl224": 3.24, "H225–H226": 0.74, "C30–Cl224": 2.74}, "angles_deg": {"H226–H225–C30": 43, "Cl224–C30–H225": 55, "H225–H226–Cl224": 158, "C30–Cl224–H226": 92}, "imaginary_wavenumber_per_cm": 214, "stiff_vibrations_per_cm": [2212, 2219, 4391], "bonded_neighbours_Å": {"C30": "Si14 1.81, Si15 1.87, Si46 1.88", "Cl224": "Si14 2.24", "H225": "H226 0.74", "H226": "H225 0.74"}, "loewdin_charges_e": {"C30": -0.64, "Cl224": -0.34, "H225": 0.03, "H226": 0.04, "mean of all atoms": 0.04}, "gap_eV": {"r²SCAN+rVV10": 1.1, "HSE06-D3(BJ)": 1.73}, "dipole_e_Å": -2.64, "other_bonds_since_the_reactants": "Si14–Cl224 formed"}, {"state": "intermediate 1", "is": "a minimum", "energy_eV": 1.63, "lengths_Å": {"H225–C30": 5.37, "H226–Cl224": 3.24, "H225–H226": 0.74, "C30–Cl224": 3.24}, "other_bonds_since_the_reactants": "Si14–Cl224 and C26–C30 formed, and Si14–C26 parted"}, {"state": "saddle 2", "is": "a saddle", "energy_eV": 2.48, "lengths_Å": {"H225–C30": 1.72, "H226–Cl224": 2.07, "H225–H226": 0.8, "C30–Cl224": 3.2}, "angles_deg": {"H226–H225–C30": 111, "Cl224–C30–H225": 60, "H225–H226–Cl224": 147, "C30–Cl224–H226": 41}, "imaginary_wavenumber_per_cm": 561, "stiff_vibrations_per_cm": [2201, 2240, 3449], "bonded_neighbours_Å": {"C30": "Si14 1.85, Si15 1.89, Si46 1.91", "Cl224": "Si14 2.24", "H225": "H226 0.80", "H226": "H225 0.80"}, "loewdin_charges_e": {"C30": -0.66, "Cl224": -0.35, "H225": 0.01, "H226": 0.13, "mean of all atoms": 0.04}, "gap_eV": {"r²SCAN+rVV10": 1.4, "HSE06-D3(BJ)": 2.07}, "dipole_e_Å": -2.66, "other_bonds_since_the_reactants": "Si14–Cl224 formed, and Si14–C26 parted"}, {"state": "the path's end", "is": "a minimum", "energy_eV": -1.4, "lengths_Å": {"H225–C30": 1.1, "H226–Cl224": 1.29, "H225–H226": 2.94, "C30–Cl224": 3.88}, "stiff_vibrations_per_cm": [2102, 2172, 2848, 3017], "bonded_neighbours_Å": {"C30": "H225 1.10, Si14 1.87, Si15 1.87, Si46 1.88", "Cl224": "H226 1.29", "H225": "C30 1.10", "H226": "Cl224 1.29"}, "loewdin_charges_e": {"C30": -0.95, "Cl224": -0.19, "H225": 0.21, "H226": 0.26, "mean of all atoms": 0.04}, "gap_eV": {"r²SCAN+rVV10": 3.35, "HSE06-D3(BJ)": 3.98}, "dipole_e_Å": -2.42}, {"state": "the surface after the step", "is": "a minimum", "lengths_Å": {"H225–C30": 1.1}, "stiff_vibrations_per_cm": [2171, 2180, 3014], "bonded_neighbours_Å": {"C30": "H225 1.10, Si14 1.87, Si15 1.87, Si46 1.88", "H225": "C30 1.10"}, "loewdin_charges_e": {"C30": -0.95, "H225": 0.21, "mean of all atoms": 0.04}, "gap_eV": {"r²SCAN+rVV10": 3.36, "HSE06-D3(BJ)": 3.98}, "band_edges_from_the_vacuum_eV": {"r²SCAN+rVV10": {"highest_filled": -5.94, "lowest_empty": -2.58}, "HSE06-D3(BJ)": {"highest_filled": -6.33, "lowest_empty": -2.34}}, "dipole_e_Å": -2.38}, {"state": "the leaving gas", "is": "a molecule of HCl", "lengths_Å": {"H226–Cl224": 1.28}, "stiff_vibrations_per_cm": [2972], "bonded_neighbours_Å": {"Cl224": "H226 1.28", "H226": "Cl224 1.28"}, "loewdin_charges_e": {"Cl224": -0.19, "H226": 0.28, "mean of all atoms": 0.05}, "homo_lumo_gap_eV": {"r²SCAN+rVV10": 7.77, "HSE06-D3(BJ)": 8.29}}]}, "structures": {"about": "Positions in Å of the reacting groups and the atoms that hold them, with the vacuum along +z. The slab is periodic in its plane, so two bonded atoms may be printed a cell apart. The minima and saddles are r²SCAN+rVV10's.", "the path's start": "Si14 3.05 8.72 12.77; Si15 6.17 8.72 12.77; C30 4.61 9.58 12.16; Si46 4.61 9.77 10.25; Cl224 4.61 11.12 13.16; H225 8.15 12.76 14.25; H226 7.50 12.42 14.35", "saddle 1": "Si14 3.03 9.17 13.02; Si15 6.16 8.71 12.78; C30 4.56 9.32 12.05; Si46 4.59 9.73 10.21; Cl224 3.71 11.09 13.96; H225 7.37 12.46 14.41; H226 6.73 12.11 14.53", "saddle 2": "Si14 2.97 9.28 13.10; Si15 6.15 8.68 12.78; C30 4.53 9.40 12.11; Si46 4.58 9.72 10.23; Cl224 3.06 11.12 14.38; H225 5.15 10.94 12.56; H226 4.73 11.26 13.16", "the path's end": "Si14 3.07 8.77 12.73; Si15 6.15 8.77 12.75; C30 4.61 9.64 12.12; Si46 4.61 9.75 10.24; Cl224 3.03 11.86 14.87; H225 4.60 10.65 12.54; H226 2.97 10.58 14.98"}, "notes_on_the_results": {"doubts": ["By intermediate 1, Si14–C26 parted too. The equation doesn't show that, and the energies include it."]}, "run_times": ["relaxations with the learned potential PET-MAD and D3(BJ) (224 atoms): 39 s on 8 vCPUs (Intel Xeon).", "search for the step's paths with the learned potential PET-MAD and D3(BJ) (226 atoms): 5,522 s on 16 vCPUs (AMD EPYC).", "r²SCAN+rVV10 relaxation in our DFT code, with the learned potential PET-MAD choosing the steps, 3 runs (224 to 226 atoms): 74 to 221 s each on 16 vCPUs (AMD EPYC).", "r²SCAN+rVV10 single point in our DFT code, with a search for lower electronic states, 8 runs (224 to 226 atoms): 138 to 587 s each on 16 vCPUs (AMD EPYC).", "r²SCAN+rVV10 relaxation of a molecule in our DFT code, with the learned potential PET-MAD choosing the steps, 2 runs (2 atoms): 15 to 21 s each on 8 vCPUs (AMD EPYC).", "r²SCAN+rVV10 single point of a molecule in our DFT code, with a search for lower electronic states, 2 runs (2 atoms): 18 to 20 s each on 8 vCPUs (AMD EPYC).", "r²SCAN+rVV10 search for saddles and their ends in our DFT code, with the learned potential PET-MAD choosing the steps (226 atoms): 12,524 s on 16 vCPUs (AMD EPYC).", "rev-vdW-DF2 single point of a molecule in our DFT code, with a search for lower electronic states, 2 runs (2 atoms): 9 to 17 s each on 8 vCPUs (AMD EPYC).", "RPBE single point of a molecule in our DFT code, with a search for lower electronic states, 2 runs (2 atoms): 6 to 9 s each on 8 vCPUs (AMD EPYC).", "HSE06-D3(BJ) single point of a molecule in our DFT code, with a search for lower electronic states, 2 runs (2 atoms): 9 to 18 s each on 8 vCPUs (AMD EPYC).", "rev-vdW-DF2 single point in our DFT code, with a search for lower electronic states (224 atoms): 138 s on 16 vCPUs (AMD EPYC).", "RPBE single point in our DFT code, with a search for lower electronic states (224 atoms): 90 s on 16 vCPUs (AMD EPYC).", "HSE06-D3(BJ) single point in our DFT code, with a search for lower electronic states (224 atoms): 25 s on one H200.", "rev-vdW-DF2 single points on 5 structures in our DFT code, with a search for lower electronic states (226 atoms): 865 s on 16 vCPUs (AMD EPYC).", "RPBE single points on 5 structures in our DFT code, with a search for lower electronic states (226 atoms): 732 s on 16 vCPUs (AMD EPYC).", "HSE06-D3(BJ) single points on 5 structures in our DFT code, with a search for lower electronic states (226 atoms): 144 s on one H200.", "r²SCAN+rVV10 force constants by finite differences in our DFT code, 6 runs (224 to 226 atoms): 877 to 2,145 s each on 16 vCPUs (AMD EPYC, Intel Xeon).", "r²SCAN+rVV10 force constants by finite differences in our DFT code, 2 runs (2 atoms): 22 to 43 s each on 8 vCPUs (AMD EPYC).", "single points of a molecule or a capped cluster in HSE06-D3(BJ), ωB97M-V, r²SCAN+rVV10, in a triple-zeta basis, in our DFT code, 8 runs (2 to 34 atoms): 5 to 82 s each on 8 vCPUs (AMD EPYC)."]}